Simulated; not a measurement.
{"formula": "NbO2", "space_group": "C2/m", "property": "phonon spectrum", "method": {"name": "harmonic phonons by finite displacements in r²SCAN", "program": "The DFT code for the forces and phonopy 4.13 for the interpolation, with our own scripts for the force constants and sums", "known_error": "In our tests on crystals that r²SCAN makes metals without moments, the entropy at 298 K was typically 2% from the measured one and at worst 13% too low (13 crystals), the highest optical frequency at Γ, without any longitudinal shift, typically 4% and at worst 14% (14), and the zone's boundary wasn't tested."}, "notes": ["The force constants are from frozen waves at 6 distinct wavevectors, on a superlattice that is at least 7 Å across.", "The electrons are smeared by 0.15 eV, which weakens any anomaly that comes from the Fermi surface.", "On a superlattice under 10 Å across the displacements may be off by 5% or more, since it has few of the long waves on which they rest.", "The sums over the modes are given whether or not the crystal survives to each temperature, and leave out anharmonicity, thermal expansion and the electrons' part.", "The k-points can move a metal's low modes far: in our tests a denser mesh raised one by half in one metal, and made a large imaginary one real in another.", "An instability that the Fermi surface causes between the calculated wavevectors could be missed, as could a weak one to a uniform strain.", "The Debye temperature is that of a Debye spectrum with the same mean frequency, and can lie far from the usual one, which rests on the sound waves.", "The dispersion's lines are in the reciprocal axes of the conventional cell, and run from Γ up to the wave that doubles the primitive cell. A point with * is interpolated, which is least sure for the lowest branches, and can make a real mode imaginary. On a superlattice under 10 Å across, a low mode with * can be off by half or more, as one was in our test of HfVGe.", "Wavevectors q are in the reciprocal axes of the conventional cell."], "caution": "Some of these results are doubtful; see the notes after them.", "values": {"has_imaginary_modes": false, "highest_frequency_cm-1": 863, "optical_frequencies_at_gamma_cm-1": [131, 133, 146, 159, 179, 186, 219, 238, 245, 247, 268, 272, 280, 281, 302, 326, 336, 349, 372, 388, 413, 444, 466, 481, 489, 491, 518, 599, 632, 662, 690, 840, 853], "frequencies_at_zone_boundary_cm-1": {"q = (0, 0, 1/2)": [52, 62, 112, 114, 138, 140, 168, 173, 176, 223, 247, 248, 252, 256, 272, 282, 292, 301, 305, 331, 347, 366, 398, 400, 454, 473, 482, 489, 490, 516, 599, 633, 662, 695, 846, 863], "q = (1, 0, 0)": [58, 83, 108, 115, 143, 170, 177, 187, 192, 209, 226, 238, 243, 245, 269, 276, 281, 313, 320, 332, 336, 339, 416, 439, 446, 455, 487, 492, 494, 514, 595, 634, 663, 687, 843, 853], "q = (1, 0, 1/2)": [82, 86, 89, 149, 149, 149, 173, 188, 204, 221, 233, 246, 248, 255, 268, 273, 277, 293, 304, 326, 335, 355, 407, 434, 451, 464, 484, 487, 502, 513, 593, 635, 660, 693, 849, 853], "q = (1/2, 1/2, 0)": [88, 106, 150, 155, 162, 185, 193, 201, 218, 240, 246, 270, 278, 298, 303, 308, 317, 323, 348, 356, 366, 368, 378, 388, 408, 411, 437, 458, 570, 577, 595, 652, 679, 692, 851, 854], "q = (1/2, 1/2, 1/2)": [115, 123, 139, 149, 158, 175, 209, 220, 229, 242, 242, 267, 274, 283, 294, 306, 309, 328, 346, 352, 359, 368, 382, 392, 398, 409, 449, 464, 569, 578, 608, 635, 682, 703, 852, 858]}, "dispersion_cm-1": {"(ζ, 0, 0)": {"ζ = 0": [0, 0, 0, 131, 133, 146, 159, 179, 186, 219, 238, 245, 247, 268, 272, 280, 281, 302, 326, 336, 349, 372, 388, 413, 444, 466, 481, 489, 491, 518, 599, 632, 662, 690, 841, 853], "ζ = 1/2*": [35, 45, 97, 119, 140, 147, 165, 182, 188, 223, 238, 239, 245, 252, 272, 275, 283, 308, 320, 334, 344, 359, 414, 416, 446, 460, 483, 485, 494, 517, 597, 634, 663, 688, 842, 853], "ζ = 1": [58, 83, 108, 115, 143, 170, 177, 187, 192, 209, 226, 238, 243, 245, 269, 276, 281, 313, 320, 332, 336, 339, 416, 439, 446, 455, 487, 492, 494, 514, 595, 634, 663, 687, 843, 853]}, "(0, ζ, 0)": {"ζ = 0": [0, 0, 0, 131, 133, 146, 159, 179, 186, 219, 238, 245, 247, 268, 272, 280, 281, 302, 326, 336, 349, 372, 388, 413, 444, 466, 481, 489, 491, 518, 599, 632, 662, 690, 841, 853], "ζ = 1/2*": [89, 118, 149, 156, 157, 171, 190, 211, 217, 242, 251, 270, 274, 301, 302, 303, 322, 324, 346, 360, 368, 372, 372, 387, 404, 411, 442, 457, 570, 577, 609, 636, 682, 692, 852, 854], "ζ = 1": [58, 83, 108, 115, 143, 170, 177, 187, 192, 209, 226, 238, 243, 245, 269, 276, 281, 313, 320, 332, 336, 339, 416, 439, 446, 455, 487, 492, 494, 514, 595, 634, 663, 687, 843, 853]}, "(0, 0, ζ)": {"ζ = 0": [0, 0, 0, 131, 133, 146, 159, 179, 186, 219, 238, 245, 247, 268, 272, 280, 281, 302, 326, 336, 349, 372, 388, 413, 444, 466, 481, 489, 491, 518, 599, 632, 662, 690, 841, 853], "ζ = 1/4*": [34, 39, 90, 121, 123, 149, 167, 169, 185, 226, 241, 250, 251, 257, 274, 281, 284, 293, 320, 334, 349, 371, 393, 406, 450, 469, 481, 489, 491, 517, 599, 632, 661, 692, 848, 853], "ζ = 1/2": [52, 62, 112, 114, 138, 140, 168, 173, 176, 223, 247, 248, 252, 256, 272, 282, 292, 301, 305, 331, 347, 366, 398, 400, 454, 473, 482, 489, 490, 516, 599, 633, 662, 695, 846, 863]}}, "density_of_states": {"bin_width_cm-1": 50, "percent_of_modes": [0, 3, 7, 10, 11, 13, 11, 8, 8, 6, 3, 4, 4, 5, 0, 0, 2, 4]}, "mean_frequency_cm-1": 366, "mean_frequency_by_element_cm-1": {"Nb": 250, "O": 424}, "debye_temperature_of_the_mean_frequency_K": 702, "widest_gap_cm-1": 136, "branch_groups": [{"branches": 30, "range_cm-1": [0, 578], "kinetic_energy_percent": {"O": 61, "Nb": 39}}, {"branches": 2, "range_cm-1": [593, 652], "kinetic_energy_percent": {"O": 96}}, {"branches": 2, "range_cm-1": [660, 704], "kinetic_energy_percent": {"O": 94}}, {"branches": 2, "range_cm-1": [840, 863], "kinetic_energy_percent": {"O": 89, "Nb": 11}}], "zero_point_energy_meV_per_atom": 68.1, "vibrational_free_energy_meV_per_atom": {"50 K": 68, "100 K": 67, "200 K": 59, "298 K": 44, "600 K": -38, "1000 K": -203}, "vibrational_entropy_J_per_K_mol_atoms": {"50 K": 0.8, "100 K": 3.7, "200 K": 11.4, "298 K": 18.2, "600 K": 33.1, "1000 K": 45.2}, "isochoric_heat_capacity_J_per_K_mol_atoms": {"50 K": 2.0, "100 K": 7.1, "200 K": 15.0, "298 K": 19.0, "600 K": 23.1, "1000 K": 24.2}, "isochoric_specific_heat_at_298_K_J_per_g_K": 0.456, "mean_on_site_force_constant_N_per_m": {"Nb": 451, "O": 206}, "rms_displacement_along_one_axis_at_298_K_Å": {"Nb": 0.062, "O": 0.085}, "rms_displacement_along_one_axis_at_0_K_Å": {"Nb": 0.032, "O": 0.057}, "rms_displacement_by_axis_at_298_K_Å": {"Nb": {"a": 0.063, "b": 0.061, "c": 0.061}, "O": {"a": 0.084, "b": 0.087, "c": 0.084}}}, "measured": ["Measured on NbO2 (I41/a): Debye temperature 597 K (from elastic constants, from low-temperature ultrasonic elastic constants).", "Measured on NbO2 (low-temperature phase (distorted rutile), I41/a): Debye temperature 596 K (from elastic constants).", "Measured on NbO2 (I41/a): heat capacity 57.45 J/(mol K) (single crystal, 298 K).", "Measured on NbO2 (I41/a): heat capacity 57.5 J/(mol K), or 19.2 J/(K·mol of atoms) (298 K).", "Measured on NbO2 (I41/a): heat capacity 19.2 J/(K·mol of atoms) (298 K).", "Measured on NbO2 (I41/a): standard entropy 54.51 J/(mol K) (298.15 K, evaluated compilation).", "Measured on NbO2 (I41/a): standard entropy 54.5 J/(mol K) (298 K)."], "structure": {"cell": {"a": 13.191, "b": 3.87, "c": 6.842, "beta": 111.56}, "sites": [["Nb", "4i", 0.0892, 0, 0.1561], ["Nb", "4i", 0.1932, 0, 0.7659], ["O", "4i", 0.0641, 0, 0.8335], ["O", "4i", 0.1387, 0, 0.4868], ["O", "4i", 0.2654, 0, 0.1548], ["O", "4i", 0.3611, 0, 0.8276]], "relaxed_in": "r²SCAN", "starting_structure": "a calculated one from the Alexandria database"}, "ground_state": {"method": "r²SCAN", "program": "dft", "energy_above_hull_meV_per_atom": 47, "magnetic_order": "none"}, "notes_on_the_results": {"notes": ["The zone's boundary is listed only where a wave doubles the cell. The softest mode there has 79% of its kinetic energy on Nb and 21% on O, and moves the atoms mostly along b.", "It's calculated as a metal, without LO–TO splitting, so if the real crystal has a gap, the top of each band of modes may be too low.", "The remaining notes are on the crystal's structure and ground state.", "The crystal lies 47 meV per atom above another structure of this formula, one from the Materials Project in space group I4_1/a.", "The ground state's bands, in r²SCAN, touch or overlap only slightly, and that functional can close a real gap."]}, "run_times": {"this_property": ["r²SCAN single point, 97 runs: from 15 s (12 atoms, 432 k-points) to 66 s (24 atoms, 216 k-points) on 16 vCPUs (AMD EPYC), summing to 62 min.", "phonopy, phonon spectrum and thermal properties from given force constants (12 atoms): 2 s on 4 vCPUs (AMD EPYC).", "phonopy, phonon density of states from given force constants (12 atoms): 2 s on 4 vCPUs (AMD EPYC).", "phonopy, phonon dispersion from given force constants (12 atoms): 1 s on 4 vCPUs (AMD EPYC).", "Together these used 17 vCPU-hours."]}}